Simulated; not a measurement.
{"formula": "La2MgRuO6", "space_group": "R-3", "property": "phonon spectrum", "method": {"name": "harmonic phonons by finite displacements in r²SCAN", "program": "The DFT code for the forces and phonopy 4.13 for the interpolation, with our own scripts for the force constants and sums", "known_error": "In our tests of r²SCAN on magnetic insulators, mostly with a U, the highest optical frequency at Γ, without any longitudinal shift, was typically 1% from the measured one and at worst 35% (17 crystals), and the entropy, which lacks the spins' part, up to 22% too low (4)."}, "notes": ["The force constants are from frozen waves at 4 distinct wavevectors, on a superlattice that is at least 10 Å across.", "The LO–TO splitting is from Born charges and ε∞ found by perturbation theory with PBEsol+U, on the crystal as relaxed in PBEsol+U, with a U of 3.5 eV on Ru, so the longitudinal modes and the highest frequency are less sure than the rest.", "The sums over the modes are given whether or not the crystal survives to each temperature, and leave out anharmonicity, thermal expansion and the spins' part.", "An instability between the calculated wavevectors could be missed, as could a weak one to a uniform strain.", "The Debye temperature is that of a Debye spectrum with the same mean frequency, and can lie far from the usual one, which rests on the sound waves.", "The dispersion's lines are in the reciprocal axes of the conventional cell, and run from Γ up to the wave that doubles the primitive cell. A point with * is interpolated, which is least sure for the lowest branches, and can make a real mode imaginary. At ζ = 0 the longitudinal modes have their shift for that direction.", "Wavevectors q are in the reciprocal axes of the conventional cell.", "The remaining notes are on the crystal's structure and ground state.", "r²SCAN can choose the wrong magnetic order, or give one to a crystal that really has none."], "caution": "The crystal's structure or ground state is in some doubt; see the notes after the results.", "values": {"has_imaginary_modes": false, "highest_frequency_cm-1": 711, "optical_frequencies_at_gamma_cm-1": [70, 70, 105, 106, 153, 153, 170, 170, 267, 267, 301, 304, 335, 361, 361, 374, 387, 387, 407, 407, 415, 495, 495, 561, 594, 594, 711], "frequencies_at_zone_boundary_cm-1": {"q = (0, 1/2, 1)": [64, 78, 98, 102, 116, 126, 155, 157, 162, 196, 211, 265, 271, 297, 315, 316, 330, 330, 340, 382, 392, 420, 441, 473, 476, 570, 590, 606, 616, 664], "q = (1/2, 0, 1/2)": [74, 81, 95, 95, 109, 120, 135, 139, 166, 166, 210, 265, 276, 287, 291, 327, 330, 356, 358, 367, 380, 401, 474, 497, 523, 526, 542, 552, 676, 695], "q = (0, 0, 3/2)": [93, 93, 97, 97, 105, 109, 186, 186, 193, 193, 202, 305, 315, 315, 319, 320, 320, 331, 374, 374, 391, 391, 422, 440, 533, 533, 541, 541, 657, 687]}, "dispersion_cm-1": {"(ζ, 0, 0)": {"ζ = 0": [0, 0, 0, 70, 70, 105, 106, 153, 170, 170, 186, 267, 274, 301, 304, 335, 361, 374, 374, 387, 407, 407, 415, 492, 495, 495, 561, 594, 681, 711], "ζ = 3/4*": [73, 80, 95, 108, 114, 120, 152, 165, 177, 184, 191, 278, 293, 297, 313, 324, 328, 357, 363, 373, 388, 391, 447, 462, 506, 534, 549, 581, 656, 686], "ζ = 3/2": [64, 78, 98, 102, 116, 126, 155, 157, 162, 196, 211, 265, 271, 297, 315, 316, 330, 330, 340, 382, 392, 420, 441, 473, 476, 570, 590, 606, 616, 664]}, "(ζ, ζ, 0)": {"ζ = 0": [0, 0, 0, 70, 70, 105, 106, 153, 170, 170, 186, 267, 274, 301, 304, 335, 361, 374, 374, 387, 407, 407, 415, 492, 495, 495, 561, 594, 681, 711], "ζ = 1/3*": [71, 79, 86, 94, 117, 122, 145, 157, 171, 179, 209, 261, 268, 277, 305, 327, 333, 345, 358, 379, 389, 397, 470, 480, 495, 534, 554, 595, 663, 673], "ζ = 1/2": [64, 78, 98, 102, 116, 126, 155, 157, 162, 196, 211, 265, 271, 297, 315, 316, 330, 330, 340, 382, 392, 420, 441, 473, 476, 570, 590, 606, 616, 664]}, "(0, 0, ζ)": {"ζ = 0": [0, 0, 0, 70, 70, 106, 153, 153, 170, 170, 186, 267, 267, 304, 335, 343, 361, 361, 387, 387, 399, 407, 407, 422, 495, 495, 594, 594, 649, 711], "ζ = 3/4*": [49, 49, 99, 99, 99, 103, 169, 169, 180, 180, 180, 283, 283, 304, 322, 345, 349, 349, 377, 377, 401, 401, 419, 423, 506, 506, 576, 576, 650, 701], "ζ = 3/2": [93, 93, 97, 97, 105, 109, 186, 186, 193, 193, 202, 305, 315, 315, 319, 320, 320, 331, 374, 374, 391, 391, 422, 440, 533, 533, 541, 541, 657, 687]}}, "density_of_states": {"bin_width_cm-1": 40, "percent_of_modes": [0, 5, 13, 7, 10, 1, 5, 10, 10, 10, 3, 6, 4, 4, 5, 0, 4, 2]}, "mean_frequency_cm-1": 318, "mean_frequency_by_element_cm-1": {"La": 119, "Mg": 357, "Ru": 263, "O": 387}, "debye_temperature_of_the_mean_frequency_K": 610, "widest_gap_cm-1": 41, "branch_groups": [{"branches": 11, "range_cm-1": [0, 212], "kinetic_energy_percent": {"La": 51, "O": 31, "Ru": 16}}, {"branches": 17, "range_cm-1": [253, 606], "kinetic_energy_percent": {"O": 75, "Mg": 16}}, {"branches": 2, "range_cm-1": [616, 711], "kinetic_energy_percent": {"O": 94}}], "zero_point_energy_meV_per_atom": 59.1, "vibrational_free_energy_meV_per_atom": {"50 K": 59, "100 K": 57, "200 K": 46, "298 K": 27, "600 K": -67, "1000 K": -250}, "vibrational_entropy_J_per_K_mol_atoms": {"50 K": 1.7, "100 K": 5.9, "200 K": 14.6, "298 K": 21.9, "600 K": 37.3, "1000 K": 49.6}, "isochoric_heat_capacity_J_per_K_mol_atoms": {"50 K": 3.7, "100 K": 8.9, "200 K": 16.3, "298 K": 20.0, "600 K": 23.5, "1000 K": 24.4}, "isochoric_specific_heat_at_298_K_J_per_g_K": 0.401, "mean_on_site_force_constant_N_per_m": {"La": 156, "Mg": 192, "Ru": 543, "O": 167}, "rms_displacement_along_one_axis_at_298_K_Å": {"La": 0.079, "Mg": 0.068, "Ru": 0.056, "O": 0.093}, "rms_displacement_along_one_axis_at_0_K_Å": {"La": 0.035, "Mg": 0.047, "Ru": 0.03, "O": 0.06}, "rms_displacement_by_axis_at_298_K_Å": {"La": {"c": 0.083, "perpendicular to c": 0.076}, "Mg": {"c": 0.067, "perpendicular to c": 0.069}, "Ru": {"c": 0.056, "perpendicular to c": 0.056}, "O": {"c": 0.103, "perpendicular to c": 0.088}}}, "structure": {"cell": {"a": 5.667, "c": 13.215}, "sites": [["La", "6c", 0, 0, 0.2521], ["Mg", "3a", 0, 0, 0], ["Ru", "3b", 0, 0, 0.5], ["O", "18f", 0.0034, 0.4265, 0.2484]], "relaxed_in": "r²SCAN", "starting_structure": "a calculated one, made by putting other elements into a structure from the Materials Project or the Crystallography Open Database and relaxing it with the learned potential PET-OMat"}, "ground_state": {"method": "r²SCAN", "program": "dft", "energy_above_hull_meV_per_atom": 7, "magnetic_order": "ferromagnetic"}, "notes_on_the_results": {"notes": ["The optical frequencies at Γ are without the shift of the longitudinal modes, which takes none above the highest.", "The zone's boundary is listed only where a wave doubles the cell. The softest mode there has 82% of its kinetic energy on La and 18% on O.", "The forces are those of its calculated ferromagnetic order at 0 K.", "The remaining notes are on the crystal's structure and ground state.", "The crystal lies 7 meV per atom above another structure of this formula, one from our own calculations in space group P2_1/c.", "Without a U, the gap in r²SCAN of a compound with moments on an open d shell can be several times too narrow.", "The ground state leaves out spin–orbit coupling, which is strong on Ru, and can change or remove the moments, and with them the order and any gap."]}, "run_times": {"this_property": ["r²SCAN single point, 51 runs (spin-polarised): from 13 s (10 atoms, 8×8×8 k-mesh) to 1.8 min (20 atoms, 256 k-points) on 16 vCPUs (AMD EPYC), summing to 60 min.", "PBEsol+U single point, 5 runs (10 atoms, spin-polarised): from 8 s (80 k-points) to 19 s (7×7×7 k-mesh) on 4 vCPUs (AMD EPYC), summing to 52 s.", "PBEsol+U search for the lowest filling of the orbitals, 2 runs (10 atoms, 3×3×3 k-mesh, spin-polarised, light settings): 5 to 22 s each on 4 vCPUs (AMD EPYC).", "PBEsol+U relaxation (10 atoms, 80 k-points, spin-polarised, 6 steps): 18 s on 4 vCPUs (AMD EPYC).", "PBEsol+U single point with band energies (10 atoms, 7×7×7 k-mesh, bands at 93 k-points, spin-polarised): 10 s on 16 vCPUs (AMD EPYC).", "PBEsol+U single point with band energies, 2 runs (10 atoms, 7×7×7 k-mesh, spin-polarised): 19 s (bands at 15 k-points) and 26 s (bands at 52 k-points) on 4 vCPUs (AMD EPYC).", "PBEsol+U DFPT permittivity and Born charges with their ground state (10 atoms, 6×6×6 k-mesh, further k-points of its own for the field's response, spin-polarised): 47 s on 16 vCPUs (AMD EPYC).", "phonopy, phonon spectrum and thermal properties from given force constants (10 atoms): 3 s on 4 vCPUs (AMD EPYC).", "phonopy, phonon density of states from given force constants (10 atoms): 2 s on 4 vCPUs (AMD EPYC).", "phonopy, phonon dispersion from given force constants (10 atoms): 2 s on 4 vCPUs (AMD EPYC).", "Together these used 16 vCPU-hours."]}}